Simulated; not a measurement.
{"formula": "C10H6Cl3NO2S", "space_group": "P-1", "property": "orbital make-up of the electronic states", "method": {"name": "r²SCAN+rVV10, with Löwdin's projections of the states", "program": "our DFT code", "known_error": "In our tests on 61 crystals, our DFT code and VASP agreed within 0.05 eV on a centre and 1 point on a share nine times in ten, but another choice of orbitals often changes a share by 10 to 60% of itself, and typically moves a centre by 0.1 eV, or by 0.3 for an early metal's d and 0.7 for a metal's p."}, "notes": ["Our DFT code projects the states on free atoms' orbitals, made orthogonal by Löwdin's method, and our own script averages over energy, so counts and shares are approximate.", "A shell's centre is the mean energy of the middle 80% of its filled states, over all its element's atoms, and its marks are the means around their 10% and 90% points. Its count includes its share of the bonds, so a formally empty shell has one too.", "Energies are from the valence-band top, and states are counted down to −12 eV. A shell may have gaps between its marks, so its centre is a mean and needn't be a level. Weight in a distant band can pull a mark far out, and the centre too.", "The shares of the highest filled and the lowest empty state are means over any states that are degenerate with them. Those within 0.3 eV can differ, since a flatter band nearby can outweigh that state.", "The rest of the states lies in shells that aren't named, such as most elements' outer s, or in no orbital, as between the atoms."], "caution": "Some of these results are doubtful; see the notes after them.", "structure": {"cell": {"a": 5.493, "b": 8.468, "c": 12.141, "alpha": 97.44, "beta": 89.58, "gamma": 91.64}, "sites": [["C", "2i", 0.0156, 0.3563, 0.2262], ["C", "2i", 0.0516, 0.2823, 0.1109], ["C", "2i", 0.0716, 0.7538, 0.0813], ["C", "2i", 0.0815, 0.8397, 0.2673], ["C", "2i", 0.1021, 0.6851, 0.9718], ["C", "2i", 0.1107, 0.0824, 0.7727], ["C", "2i", 0.1265, 0.1328, 0.8888], ["C", "2i", 0.1641, 0.3785, 0.4087], ["C", "2i", 0.1946, 0.7405, 0.1783], ["C", "2i", 0.3607, 0.3121, 0.4731], ["H", "2i", -0.0176, 0.3522, 0.4396], ["H", "2i", 0.1854, 0.5072, 0.409], ["H", "2i", 0.2483, 0.6034, 0.9488], ["H", "2i", 0.3373, 0.1833, 0.4705], ["H", "2i", 0.3518, 0.3651, 0.56], ["H", "2i", 0.4602, 0.6603, 0.5603], ["O", "2i", 0.1403, 0.5484, 0.7443], ["O", "2i", 0.1784, 0.3055, 0.2943], ["N", "2i", 0.2881, 0.0888, 0.9558], ["S", "2i", 0.2935, 0.1567, 0.0869], ["Cl", "2i", 0.1667, 0.8564, 0.402], ["Cl", "2i", 0.3001, 0.9544, 0.6978], ["Cl", "2i", 0.4361, 0.6243, 0.1944]], "relaxed_in": "r²SCAN+rVV10", "starting_structure": "a measured one from the Crystallography Open Database"}, "values": {"filled_shells": {"C 2p": {"electrons_per_atom": 2.5, "centre_eV": -5.74, "lower_mark_eV": -9.5, "upper_mark_eV": -1.8}, "H 1s": {"electrons_per_atom": 0.7, "centre_eV": -5.63, "lower_mark_eV": -10.1, "upper_mark_eV": -3.0}, "O 2p": {"electrons_per_atom": 4.4, "centre_eV": -4.53, "lower_mark_eV": -8.4, "upper_mark_eV": -1.9}, "N 2p": {"electrons_per_atom": 3.4, "centre_eV": -4.55, "lower_mark_eV": -8.6, "upper_mark_eV": -1.9}, "S 3p": {"electrons_per_atom": 3.4, "centre_eV": -4.56, "lower_mark_eV": -8.9, "upper_mark_eV": -1.1}, "Cl 3p": {"electrons_per_atom": 5.0, "centre_eV": -4.09, "lower_mark_eV": -7.4, "upper_mark_eV": -2.3}}, "shares_within_0.3_eV_of_the_valence_band_top_percent": {"C 2p": 67, "Cl 3p": 19, "S 3p": 9, "O 2p": 4, "N 2p": 1, "the rest": 2}, "shares_within_0.3_eV_of_the_conduction_band_bottom_percent": {"C 2p": 46, "N 2p": 24, "S 3p": 18, "Cl 3p": 5, "O 2p": 4, "the rest": 4}, "shares_of_the_highest_filled_state_percent": {"C 2p": 67, "Cl 3p": 20, "S 3p": 6, "O 2p": 5, "the rest": 1}, "shares_of_the_lowest_empty_state_percent": {"C 2p": 49, "N 2p": 25, "S 3p": 13, "Cl 3p": 6, "O 2p": 2, "the rest": 4}}, "ground_state": {"method": "r²SCAN+rVV10", "program": "our DFT code", "energy_above_hull_meV_per_atom": 317, "magnetic_order": "none"}, "notes_on_the_results": {"notes": ["What a shell has below the lowest energy that is counted, as in the 2s bands of N, O and F, is left out, so its count can be short. That limit may run through a band here, so the marks and centres of H 1s may depend on it.", "The remaining notes are on the crystal's structure and ground state.", "Its volume ends 7% smaller than in the measured structure from which it began. The calculation leaves out thermal and zero-point expansion.", "In our tests on crystals of molecules, so narrow a gap in r²SCAN+rVV10 was typically 25 to 40% narrower than HSE06's, which may itself be too narrow."]}, "run_times": {"this_property": ["Our DFT code, r²SCAN+rVV10 single point with density of states (46 atoms, 45 k-points, 350-point k-mesh for the density of states): 1.9 min on 16 vCPUs (AMD EPYC)."]}}